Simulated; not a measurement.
{"formula": "Y3InO6", "space_group": "R-3", "property": "point defect", "of": {"defect": "Zr on Y's site"}, "method": {"name": "r²SCAN supercell at one k-point, searched from several starting structures in PBEsol, corrected for its size, and set against HSE06's band edges", "program": "VASP 6.6.1, with our DFT code for the band edges and the permittivity, and pydefect 0.10.1 for the correction", "known_error": "Twenty donors' levels were 0.15 eV from measured ones on average, but the seven deeper than 0.1 eV were 0.4 off and the worst 1.4; formation energies were 0.5 eV off for Schottky and Frenkel pairs, nearly all in halides, and a like calculation of neutral oxygen vacancies was 0.8 eV off."}, "notes": ["Charges from +1 to −1 were calculated, in a supercell of 60 atoms whose images lie 9.5 Å apart. There, at one mean-value k-point, away from Γ, VASP relaxed eleven defect structures with PBEsol, and then, with r²SCAN, the best at each charge that the defect held. A relaxation stops, often at its first step in the second functional, once it is predicted to gain under 4 meV more in the first or 8 meV in the second, and that gain is counted. One that runs out of steps may have up to 50 meV left. The size correction (after Kumagai and Oba) uses a static permittivity of 10.5 to 12.1 by axis.", "Where Zr has a partly filled d or f shell, its levels are less sure, since r²SCAN misplaces such a shell.", "The remaining notes are on the crystal's structure and ground state.", "The gap in r²SCAN is typically 20 to 30% too narrow, by our tests."], "caution": "Some of these results are doubtful; see the notes after them.", "values": {"host_band_gap_eV": 5.2, "stable_charges": null, "transition_levels": [{"charges": "+1/0", "above_valence_band_eV": null, "below_conduction_band_eV": null}, {"charges": "0/-1", "above_valence_band_eV": null, "below_conduction_band_eV": null}], "formation_energy_with_fermi_level_at_valence_band_top_eV": {"+1": -2.76, "0": null, "-1": 6.45}, "formation_energy_with_fermi_level_in_mid_gap_eV": -0.16, "growth_for_these_energies": {"favours_the_defect": "most", "chemical_potentials_from_elements_at_0_K_eV": {"Zr": -5.31, "Y": -5.08}, "in_equilibrium_with": ["the phases into which the crystal would decompose, in its place", "solid In₂O₃ from the Materials Project", "solid Y₂O₃ from the Materials Project", "solid InO from Alexandria", "solid Y₄Zr₃O₁₂ from the Materials Project"]}, "unpaired_electrons": {"+1": 0, "0": 1, "-1": 0}}, "structure": {"cell": {"a": 9.52, "c": 11.063}, "sites": [["Y", "18f", 0.0407, 0.2665, 0.2065], ["In", "3a", 0, 0, 0], ["In", "3b", 0, 0, 0.5], ["O", "18f", 0.0267, 0.2136, 0.4028], ["O", "18f", 0.028, 0.1872, 0.8752]], "relaxed_in": "r²SCAN", "starting_structure": "a calculated one from the Alexandria database"}, "ground_state": {"method": "r²SCAN", "program": "our DFT code", "energy_above_hull_meV_per_atom": 9, "magnetic_order": "none"}, "notes_on_the_results": {"notes": ["Aligned by the mean electrostatic potential, HSE06's valence-band top lies 0.73 eV below r²SCAN's, and its conduction-band bottom 0.24 eV above r²SCAN's, whose gap is 4.23 eV with the supercell's settings. Unless it is said below, a deep level stays put while those edges move, so its depth changes by that edge's shift.", "At a charge of +1, it has 6 O at 2.05 to 2.21 Å, where Y had 6 O at 2.22 to 2.34 Å. At a charge of −1, it has 6 O at 1.99 to 2.20 Å, where Y had 6 O at 2.22 to 2.34 Å. At a charge of 0 the defect has the localised electron. 42% of its orbital is on one In, with 27% in all on three O nearby. The In's 6 bonds to O, of 2.19 to 2.26 Å, lengthen by between 0.09 and 0.24 Å.", "These energies put the crystal 9 meV per atom above its competing phases of other formulas, which is within the functional's error, so it is taken as level with them, which narrows the chemical potentials' range or fixes them.", "The following capture's numbers are only for information, and aren't settled, since the energy of one of its two charges isn't. At a charge of 0 the defect can capture a hole from the valence-band top, which frees 4.55 eV. The atoms then move, by 3.1 amu^½ Å in mass-weighted distance, and give 1.54 eV to phonons, so the emission peaks at 3.01 eV. Of that relaxation, 0.36 eV is the correction for the cell's size, mostly for the ions' polarisation beyond it. The motion and its forces are only those within the cell. By the forces that set off that motion, the phonons' mean energy is 50 meV, and so the Huang–Rhys factor is 31. That makes the band 0.65 eV wide at half its height in the cold, and 0.76 eV at 300 K. The two states' parabolas cross 1.5 eV up, which is the classical barrier to capture without light. Any error in HSE06's gap passes into these energies.", "At a charge of 0 the electron is loosely trapped. In our tests such ones came out up to 1.1 eV deeper than in HSE06, so that charge's energy and levels aren't settled.", "These numbers aren't settled, and are only for information. The charges that came out stable are +1, 0 and −1. With the Fermi level at the valence-band top, the formation energy came out at 1.78 eV at a charge of 0. A localised carrier's energy is from an orbital of the distorted cell without it, and moves with its band edge from r²SCAN to HSE06. Counted from the valence-band top, the runs put the level (+1/0) at 4.55 eV and the level (0/−1) at 4.67 eV.", "O₂ is taken as no richer than at 1000 K and 1 bar, and all else is at 0 K. With the Fermi level less than 2.76 eV above the valence-band top its energy is below zero, so it would form until it had pushed the Fermi level back.", "Only the nearest neighbours are listed, so longer bonds may be left out. HSE06 often makes so wide a gap too narrow, by a few tenths of an eV or, in the widest, by over 2 eV, so levels may lie further from one edge or both than is given, and one just inside the true gap may be missed. The edges' error also passes into the formation energies of charged states, and of those with a shallow or localised carrier.", "The remaining notes are on the crystal's structure and ground state.", "Learned potentials relaxed some other structures of this formula and put them higher, and DFT didn't calculate them, so one may still be lower."]}, "run_times": {"this_property": ["Our DFT code, r²SCAN single point (20 atoms, 32 k-points): 5 s on 4 vCPUs (AMD EPYC 9R45).", "Our DFT code, HSE06 single point with band energies (20 atoms, 3×3×3 k-mesh, bands at 2 k-points): 82 s on 16 vCPUs (AMD EPYC).", "Our DFT code, r²SCAN single point with band energies (20 atoms, 81 k-points, bands at 4 k-points): 15 s on 4 vCPUs (Intel Xeon Platinum 8259CL).", "Our DFT code, r²SCAN DFPT Γ-point phonons, permittivity and Born charges with their ground state (20 atoms, 32 k-points, further k-points of its own for the field's response): 24 s on 16 vCPUs (AMD EPYC).", "pydefect, finite-size charge corrections, 16 runs: 2 to 4 s each on 4 vCPUs (AMD EPYC), summing to 37 s.", "Its runs, timed or not, include those on the perfect crystal, and any on an element, but not those behind its hull of competing phases."]}}